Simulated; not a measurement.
{"formula": "C4H6N4O2", "space_group": "Cmcm", "property": "relaxed structure and formation energy", "method": {"name": "r²SCAN+rVV10", "program": "dft", "known_error": "On molecular and organic crystals with hydrogen in our tests, none with a Hubbard U, it put 14 formation energies 0.1 eV per atom below their measured enthalpies, and made volumes 5% too small, on average. Its competing phases and elements may have used any of our builds. Put on one zero, their energies agreed within 0.13 meV per atom in nine of ten, but about one magnetic run in fifty ended in another state."}, "notes": ["The hull is built from a list of measured and predicted phases of these elements, in the same method. Most of those were relaxed by a learned potential and then loosely by DFT, which in a few left the potential's cell as it was.", "The formation energy leaves out zero-point energy, which matters with so much hydrogen, and in our tests those of compounds rich in N–H bonds lay 0.06 to 0.19 eV per atom below their measured enthalpies.", "The cohesive energy is relative to free atoms, and not to free molecules.", "An organic compound can lie far above the hull and still keep, since its bonds change only over high barriers.", "The groups are judged by their atoms' distances, and leave out bonds to metals.", "A label such as C1 counts that element's sites, in the structure's order.", "The formation energy is relative to graphite, H₂ molecules, O₂ molecules and N₂ molecules.", "Our list of phases has no other structure of this formula, so none was compared.", "In a crystal of molecules, the gap in r²SCAN+rVV10 was typically 35 to 45% narrower than by G₀W₀ in our tests."], "structure": {"cell": {"a": 7.403, "b": 6.997, "c": 10.548}, "sites": [["C", "8f", 0, 0.2019, 0.0679], ["C", "8g", 0.1057, 0.0508, 0.25], ["H", "8g", 0.1655, 0.9088, 0.25], ["H", "16h", 0.2231, 0.3377, 0.5974], ["O", "8f", 0, 0.2801, 0.5381], ["N", "16h", 0.1493, 0.1519, 0.1345]], "relaxed_in": "r²SCAN+rVV10", "before_relaxation": {"source": "a measured one from the Crystallography Open Database", "space_group": "Cmcm", "cell": {"a": 7.373, "b": 7.546, "c": 10.579}, "sites": [["C", "8f", 0, 0.1984, 0.0701], ["C", "8g", 0.1059, 0.055, 0.25], ["H", "8g", 0.1551, 0.9372, 0.25], ["H", "16h", 0.2372, 0.3271, 0.6093], ["O", "8f", 0, 0.2755, 0.5334], ["N", "16h", 0.1492, 0.149, 0.1353]]}}, "values": {"formation_energy_eV_per_atom": -0.431, "energy_above_hull_meV_per_atom": 77, "cohesive_energy_eV_per_atom": 4.79, "band_gap_eV": 5.34, "gap_is_direct": false, "least_direct_gap_eV": 5.42, "density_g_per_cm3": 1.73, "volume_Å3_per_atom": 8.54, "magnetic_order": "none", "covalent_groups_of_non_metals_per_formula_unit": {"C4H6N4O2": 1}, "dimensions_of_bonding": 0, "is_polar": false, "nearest_neighbours_Å": {"H–N": 1.03, "C–H": 1.09, "C–O": 1.25}, "neighbours": {"C1": "1 O at 1.25 Å and 2 N at 1.36 Å", "C2": "1 H at 1.09 Å, 2 N at 1.45 Å and 1 C at 1.57 Å", "H1": "1 C at 1.09 Å", "H2": "1 N at 1.03 Å, facing 1 O at 1.81 Å (N–H···O 171°)", "O": "1 C at 1.25 Å", "N": "1 H at 1.03 Å and 2 C at 1.36 and 1.45 Å (C–N–C 112°)"}, "lowest_mixture_of_other_formulas": [{"formula": "NH4CH2O2N", "space_group": "Ibam", "share_of_atoms": 0.688, "formation_energy_eV_per_atom": -0.731, "structure_is_from": "the Materials Project"}, {"formula": "C", "share_of_atoms": 0.188}, {"formula": "N2", "space_group": "P4_2/mnm", "share_of_atoms": 0.125, "formation_energy_eV_per_atom": -0.047, "structure_is_from": "the Materials Project"}], "energy_above_that_mixture_meV_per_atom": 77}, "measured": ["Measured at 299 K: a = 7.373 Å, b = 7.546 Å and c = 10.579 Å (Xu et al., Acta Crystallographica C, 1994; COD 2010306). The relaxed volume is 7.2% smaller. In the measured cell, the relaxed fractional coordinates put every atom but H within 0.07 Å of its measured place, and every H within 0.23 Å. A measured place of H is often rough, above all where it was found with X-rays, which hardly see H and put it too near the atom that it is bonded to.", "Measured: volume 9.20 Å³/atom (299 K, diffraction)."], "notes_on_the_results": {"notes": ["DFT reaches this structure both by itself and after a learned potential has taken the relaxation's first steps. No distortion of lower symmetry was looked for, except any that an order of spins or orbitals brings, so the crystal may be unstable against one.", "Its volume ends 7% smaller and its cell's b ends 7% shorter than in the measured structure from which it began. The calculation leaves out thermal and zero-point expansion.", "The strongest bonds, judged by their lengths, form separate C₄H₆O₂N₄ groups, and the shortest contact between those is H–O at 1.81 Å. Between atoms other than H it is O–N at 2.83 Å.", "The relaxed crystal is itself among the listed phases, and the Materials Project or the COD lists a sample in its space group.", "No moments survive from a start with parallel spins.", "The band gap is indirect, from Γ to the zone-boundary point k = (1, 0, 0). The least direct gap lies at Γ. Here k is in the reciprocal axes of the conventional cell."]}, "run_times": {"relaxation_and_ground_state": ["The learned potential PET-MAD, first guess at the structure, which DFT may not use (32 atoms): 21 s on 4 vCPUs (AMD EPYC).", "r²SCAN+rVV10 single point, 2 runs (32 atoms, 36 k-points, spin-polarised): 6 to 7 s each on 16 vCPUs (AMD EPYC).", "r²SCAN+rVV10 relaxation, 5 runs (32 atoms): from 8 s (48 k-points, 2 steps) to 15 s (36 k-points, 14 steps) on 16 vCPUs (AMD EPYC), summing to 49 s.", "r²SCAN+rVV10 single point with band energies, 2 runs (32 atoms, 48 k-points): 7 s (bands at 8 k-points) and 8 s (bands at 58 k-points) on 16 vCPUs (AMD EPYC).", "Together these used 22 vCPU-minutes."]}}